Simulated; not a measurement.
{"formula": "CuNb13O33", "space_group": "C2/m", "property": "point defect", "of": {"defect": "Nb on Cu's site"}, "method": {"name": "DD-RSH-CAM supercell at one k-point, with the atoms held where r²SCAN left them after a search in PBEsol, and corrected for its size, with a higher spin's energy counted from its closed shell's by a second code", "program": "VASP 6.6.1, with our DFT code for the band gap and the permittivities, our DFT code for the energy of a higher spin against its closed shell, and pydefect 0.10.1 for the correction", "known_error": "This sort of defect wasn't checked systematically, but donors' levels deeper than 0.1 eV were 0.4 eV from measured ones on average, and anion vacancies' 0.2 eV. None of those checks against measurement had a state whose energy was counted from its closed shell's by a second code, as one is here."}, "notes": ["Where Nb has a partly filled d or f shell, its levels are less sure, since its structures and spins come from semilocal functionals, and a hybrid too can misplace such a shell.", "The remaining notes are on the crystal's structure and ground state.", "r²SCAN binds monovalent Cu in oxides too weakly against divalent Cu and the metal, by about 0.1 eV for each Cu atom in our test against measurement. So it makes Cu₂O unstable against CuO and Cu, though the real one is stable.", "r²SCAN puts Cu's and Ag's filled d levels too high, so such a compound's gap is typically 0.8 to 1.5 eV too narrow, and can close."], "caution": "Some of these results are doubtful; see the notes after them.", "values": {"host_band_gap_eV": 3.02, "stable_charges": null, "transition_levels": [{"charges": "+4/+3", "above_valence_band_eV": 1.74, "below_conduction_band_eV": 1.27}, {"charges": "+3/+2", "above_valence_band_eV": 2.71, "below_conduction_band_eV": 0.31}, {"charges": "+2/+1", "above_valence_band_eV": null, "below_conduction_band_eV": null}, {"charges": "+1/0", "above_valence_band_eV": null, "below_conduction_band_eV": null}]}, "structure": {"cell": {"a": 22.619, "b": 3.811, "c": 15.502, "beta": 91.55}, "sites": [["Cu", "2a", 0, 0, 0], ["Nb", "2c", 0, 0, 0.5], ["Nb", "4i", 0.0694, 0, 0.7285], ["Nb", "4i", 0.088, 0, 0.1805], ["Nb", "4i", 0.1389, 0, 0.9665], ["Nb", "4i", 0.156, 0, 0.4082], ["Nb", "4i", 0.2242, 0, 0.6384], ["Nb", "4i", 0.2927, 0, 0.8726], ["O", "2d", 0, 0.5, 0.5], ["O", "4i", 0.0125, 0, 0.2116], ["O", "4i", 0.0345, 0, 0.6198], ["O", "4i", 0.0731, 0, 0.0486], ["O", "4i", 0.0825, 0, 0.4531], ["O", "4i", 0.102, 0, 0.8649], ["O", "4i", 0.129, 0, 0.2896], ["O", "4i", 0.1526, 0, 0.6931], ["O", "4i", 0.1821, 0, 0.113], ["O", "4i", 0.1959, 0, 0.5267], ["O", "4i", 0.2235, 0, 0.9307], ["O", "4i", 0.2512, 0, 0.3624], ["O", "4i", 0.2664, 0, 0.7637], ["O", "4i", 0.3201, 0, 0.5989], ["O", "4i", 0.3456, 0, 0.0028], ["O", "4i", 0.3884, 0, 0.8336], ["O", "4i", 0.4294, 0, 0.2536]], "relaxed_in": "r²SCAN", "starting_structure": "a measured one from the Crystallography Open Database"}, "ground_state": {"method": "r²SCAN", "program": "our DFT code", "energy_above_hull_meV_per_atom": 3, "magnetic_order": "none"}, "notes_on_the_results": {"notes": ["By its imaginary polar vibration the perfect crystal would distort at 0 K, and these numbers are for the undistorted form.", "Charges from +4 to +2 were calculated, in a supercell of 141 atoms whose images lie 11.4 Å apart. There, at one mean-value k-point, away from Γ, VASP relaxed eight defect structures with PBEsol, and then, with r²SCAN, the best at each charge that the defect held. A relaxation stops, often at its first step in the second functional, once it is predicted to gain under 4 meV more in the first or 8 meV in the second, and that gain is counted. One that runs out of steps may have up to 50 meV left. The size correction (after Kumagai and Oba) uses a static permittivity taken as 42 to over 200 by axis. In our DFT code's perturbation theory with r²SCAN a polar vibration is imaginary, at 131i cm⁻¹, so the crystal has no static permittivity of its own, and that vibration is taken as real and very soft.", "VASP then ran DD-RSH-CAM on three of the defect's structures and on the perfect cell, with the atoms held. Those are the states that were stable in r²SCAN or might become so, with any other spin that lay lowest in PBEsol but that neither of the two could hold, and the hybrid hasn't tested any other charge. The valence-band top is the perfect cell's highest level, moved by r²SCAN's step from its k-point to the true top, and the gap of 3.0 eV is DD-RSH-CAM's by our DFT code. DD-RSH-CAM's share of exact exchange falls from 100% at short range to 19% at long range, which is the inverse of the crystal's electronic permittivity, and is half way between at 0.4 Å. Where a band edge is made of d levels whose shell isn't full, DD-RSH-CAM's gap can be far too wide: by 1 to 3 eV in the monoxides from MnO to NiO (Liu et al., 2020, J. Phys.: Condens. Matter 32, 015502). In our tests it is 0.7 eV too wide in TiO₂, whose shell is empty, and in LiCoO₂, whose cobalt has no moment, it is 6.5 eV where HSE06 gives 4.2. In our tests DD-RSH-CAM gives Cu₂O its measured gap, but makes those of CuCl, CuBr and CuI 0.5 to 0.8 eV too wide.", "As the Fermi level rises through the gap, the defect's charge seems to go from +4 to +3, then +2, then +1, then 0. (+4/+3) lies 1.74 eV above the valence-band top and 1.27 eV below the conduction-band bottom. (+3/+2) lies 2.71 eV above the valence-band top and 0.31 eV below the conduction-band bottom. (+2/+1) isn't settled: at a charge of +1, its electron might trap itself in so polar a crystal, and no distortion that would trap it was calculated. (+1/0) isn't settled: at a charge of +1, its electron might trap itself in so polar a crystal, and no distortion that would trap it was calculated. It isn't known whether the defect can turn negative.", "At a charge of +4, with two unpaired electrons and 94% of the atoms' spin on two Cu and one Nb, it has 4 O at 1.88 to 2.08 Å, where Cu had 2 O at 1.80 Å, and lies 1.2 Å off the site. At a charge of +3, with one unpaired electron and 91% of the atoms' spin on one Cu and one Nb, it has 4 O at 1.89 to 2.09 Å, where Cu had 2 O at 1.80 Å, and lies 1.1 Å off the site. At a charge of +2, it has 4 O at 1.91 to 2.10 Å, where Cu had 2 O at 1.80 Å, and lies 1.0 Å off the site, and one Cu atom has moved 1.1 Å towards the defect's site.", "Where a closed shell's last filled and first empty orbitals lay close in energy and were at least partly localised, our DFT code relaxed it in r²SCAN both without spin and as a triplet. For the charge of +4, where they lay 0.74 eV apart, the triplet lies 0.88 eV higher than the closed shell. Our DFT code then ran DD-RSH-CAM on both spins, each held at its own structure in r²SCAN. The higher spin's energy is VASP's for the closed shell plus our DFT code's difference, and its atoms' spins are our DFT code's, by Hirshfeld's partition. In DD-RSH-CAM the triplet at +4 is 1.11 eV lower than the closed shell, and takes its place. No state with opposed spins and no net moment was sought.", "At a charge of +2, DD-RSH-CAM leaves a force of 1.4 eV/Å, net of any in the perfect cell, on an atom, so that state might gain up to some tenths of an eV by relaxing.", "Each charge's spin was chosen at a k-point that splits degenerate levels, and in PBEsol unless another came close there or a triplet was run as above, so a higher one may be the true one. Only the nearest neighbours are listed, so longer bonds may be left out."]}, "run_times": {"this_property": ["Our DFT code, r²SCAN DFPT permittivity and Born charges with their ground state (47 atoms, 40 k-points, further k-points of its own for the field's response): 2.7 min on 16 vCPUs (AMD EPYC).", "Our DFT code, RPA@r²SCAN dielectric matrix at one q-point with its ground state (47 atoms, 3 k-points, 2,786 empty bands, 100 eV screening cutoff): 5.2 min on 16 vCPUs (AMD EPYC).", "Our DFT code, DD-RSH-CAM single point (47 atoms, 20 k-points): 5.2 min on 32 vCPUs (Intel Xeon).", "Our DFT code, DD-RSH-CAM's screened stand-in single point with band energies (47 atoms, 20 k-points, bands at 3 k-points): 8.6 min on 32 vCPUs (Intel Xeon).", "Our DFT code, r²SCAN single point (47 atoms, 20 k-points): 11 s on 16 vCPUs (AMD EPYC).", "Our DFT code, HSE06 single point with band energies (47 atoms, 20 k-points, bands at 3 k-points): 8.5 min on 32 vCPUs (Intel Xeon).", "Our DFT code, r²SCAN single point with band energies (47 atoms, 40 k-points, bands at 4 k-points): 11 s on 16 vCPUs (AMD EPYC).", "Our DFT code, r²SCAN DFPT Γ-point phonons, permittivity and Born charges with their ground state (47 atoms, 40 k-points, further k-points of its own for the field's response): 9.4 min on 16 vCPUs (AMD EPYC).", "pydefect, finite-size charge corrections, 16 runs: 2 to 5 s each on 4 vCPUs (AMD EPYC), summing to 60 s.", "Our DFT code, r²SCAN relaxation of a supercell's atoms, to compare its spins (141 atoms, 1 k-point, 4 steps): 12 min on 4 vCPUs (Intel Xeon).", "Our DFT code, r²SCAN relaxation of a supercell's atoms, to compare its spins (141 atoms, 1 k-point, spin-polarised, 5 steps): 8.8 min on 16 vCPUs (Intel Xeon).", "Our DFT code, DD-RSH-CAM single point of a supercell, to compare its spins (141 atoms, 1 k-point): 19 min on 4 vCPUs (Intel Xeon).", "Our DFT code, DD-RSH-CAM single point of a supercell, to compare its spins (141 atoms, 1 k-point, spin-polarised): 41 min on 16 vCPUs (Intel Xeon).", "Its runs, timed or not, include those on the perfect crystal, and the semilocal search for the defect's structures."]}}